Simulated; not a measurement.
{"formula": "NaRuCl6", "space_group": "R-3m", "property": "Mössbauer parameters", "of": {"nucleus": "99Ru"}, "method": {"name": "r²SCAN+rVV10", "program": "dft", "known_error": "In our tests its isomer shifts missed 11 measured ones by 0.06 mm/s on average, of a range of 1.9."}, "notes": ["The parameters are for atoms at rest. Velocities are for the γ ray of 89.4 keV. The coupling is eQVzz, for the excited level's tabulated quadrupole moment Q of +231 mb (Stone, IAEA, INDC(NDS)-0833, 2021).", "The hyperfine field rests on the calculated magnetic order, leaves out its orbital and dipolar parts, which can be as large, and isn't given as a value. In our tests on two oxides, with parallel spins, it was 0.9 and 2.9 times the measured one.", "The isomer shift is against Ru metal, from the density at the nucleus by a straight line that is fitted to the measured shifts of 11 sites. Four of those are complex ions, which we calculated in salts of our own choice. We haven't compared this nucleus's calculated couplings with measured ones.", "The gradients are those of the magnetic state, whose order, uneven filling of the orbitals or slight distortion can give a site a gradient or an asymmetry that the structure's symmetry forbids.", "The gradient at Ru depends on how its open d shell is filled, which spin–orbit coupling, left out here, can change. In our tests on four salts of Fe with nearly degenerate d orbitals, the splittings were mostly 1.6 to 3 times too large.", "The remaining notes are on the crystal's structure and ground state.", "Without a U, the gap in r²SCAN+rVV10 of a compound with moments on an open d shell can be several times too narrow.", "r²SCAN+rVV10 can choose the wrong magnetic order, or give one to a crystal that really has none."], "caution": "The crystal's structure or ground state is in some doubt; see the notes after the results.", "structure": {"cell": {"a": 10.382, "c": 7.158}, "sites": [["Na", "3a", 0, 0, 0], ["Ru", "3b", 0, 0, 0.5], ["Cl", "18h", 0.1041, 0.8959, 0.6869]], "relaxed_in": "r²SCAN+rVV10", "starting_structure": "a calculated one, made by putting other elements into a structure from the Materials Project or the Crystallography Open Database and relaxing it with the learned potential PET-OMat"}, "values": {"sites": {"Ru": {"isomer_shift_mm_per_s": -0.12, "quadrupole_coupling_mm_per_s": 0.07, "Vzz_1e21_V_per_m2": 0.89, "asymmetry": 0, "Vzz_axis": "along c", "contact_hyperfine_field_T": null}}}, "ground_state": {"method": "r²SCAN+rVV10", "program": "dft", "energy_above_hull_meV_per_atom": 58, "magnetic_order": "antiferromagnetic"}, "notes_on_the_results": {"notes": ["At Ru the calculation gives a contact hyperfine field of size 44.2 T.", "By Löwdin's projections, Ru's d orbitals hold 6.37 electrons, and dxy + dx²−y² − (dxz + dyz)/2 − dz² is +0.02, with z along the axis of Vzz. These counts move charge from anions to cations, so they compare only between sites with like neighbours, and to about 0.03 electron. A positive imbalance makes Vzz more positive, but uneven p orbitals, which aren't counted, often outweigh it.", "The remaining notes are on the crystal's structure and ground state.", "The ground state leaves out spin–orbit coupling, which is strong on Ru, and can change or remove the moments, and with them the order and any gap."]}, "run_times": {"this_property": ["r²SCAN+rVV10 single point with electric field gradients (16 atoms, 108 k-points, spin-polarised): 12 s on 16 vCPUs (AMD EPYC).", "r²SCAN+rVV10 single point (16 atoms, 108 k-points, spin-polarised): 29 s on 16 vCPUs (Intel Xeon).", "Together these used 11 vCPU-minutes."]}}